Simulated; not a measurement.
{"subject": "Segregation of B in place of Si to the Σ5 (310)[001] symmetric tilt boundary of CoSi2 (fluorite)", "series": ["Guests in place of Si at the Σ5 (310)[001] symmetric tilt boundary of CoSi2 (fluorite), in which the guest changes", "B in place of Si at the grain boundaries of CoSi2 (fluorite), in which the boundary changes"], "method": "Plane-wave PAW r²SCAN, at a cutoff of 510 eV, with no spin–orbit coupling, zero-point energy or entropy. The periodic cell has 174 sites and one guest for every 0.89 nm² of the boundary, 8.4 Å from its images. Its size is fixed, and its second boundary, whose atoms are held, is 12.4 Å away. The learned potential PET-MAD proposed forms at the boundary from 142 starts. r²SCAN relaxed 6 of those forms, mostly the likeliest to be lowest. The perfect crystal, in a cell of 96 sites, was searched likewise. Throughout, the perfect crystal included, the guest replaces one Si atom. It may prefer another sort of site, which isn't compared here. A guest beside a vacancy wasn't tried, and a large one may lie lower there. Relaxations ran to 0.015 eV/Å, looser than the program's default, on 4 k-points with a Gaussian smearing of 0.25 eV. Each energy is a single point on 26 k-points, at a smearing of 0.15 eV, with a search for lower electronic states, extrapolated to no smearing. In those the program solves a few k-points and interpolates to the rest, which isn't its default, and the search's trials take a coarser mesh. The other cells' meshes are about as dense. The other methods are such single points on r²SCAN's lowest structures, scaled to their own volume of CoSi2: PBEsol (390 eV, lengths × 0.9993) and RPBE (390 eV, lengths × 1.0144). Neighbours are an element's atoms up to 1.25 times as far as its nearest. A segregation energy is a form's energy less that of the guest's lowest form in the perfect crystal, so a negative one means that the boundary binds it. Whether the guest would dissolve or precipitate isn't tested.", "known_errors": "In our tests on 6 cases in conducting compounds, twice the area moved the lowest segregation energy by 0.03 eV on average (3% of the mean size, and at most 0.05 eV), and the change in the work of separation by 0.02 eV on average (2% of the mean size, and at most 0.03 eV). Harder searches on other potentials found a form over 0.05 eV lower, in the bulk or at the boundary, in 1 of 20 random cases, and on the faces in 1 of 20. The wider cells were of NiAl, RuAl and TiN, the searches were in those, ZrN and TaN, and neither had a silicide or an antisite. ", "lab_check": "Too few measurements could be compared to pass or fail our segregation energies in conducting compounds. Against the only one, a loosely measured free energy in NiAl, r²SCAN bound the guest too strongly, by 438% of the measured size.", "clean_boundary": {"method": "r²SCAN", "crystal": "fluorite", "sigma": 5, "disorientation_deg": 36.87, "energy_J_m2": 1.29, "excess_volume_A": 0.22, "work_of_separation_J_m2": 3.41, "roomiest_hole_radius_A": 2.49, "roomiest_hole_radius_in_the_bulk_A": 2.3, "repeat_in_coincidence_cells": 2, "found_by": "A search of 6,984 trials on interatomic potentials, ranked by the learned PET-MAD, varied the grains' slide, the boundary's number of atoms and its repeat, at the crystal's composition. r²SCAN relaxed the lowest candidates, and this is the lowest of those that ended soundly, or the simplest that ties with it. Another form lies within 3% of its energy."}, "in_the_perfect_crystal": [{"form": "in place of Si", "r²SCAN": {"site_without_the_guest": {"neighbours": "4 Co at a mean 2.30 Å and 6 Si at a mean 2.66 Å", "Voronoi_volume_A3": 13.5}, "guest_off_that_site_A": 0.49, "guest_to_neighbours_A": {"Co": [1.98, 2.11, 2.11, 2.12], "Si": [2.33, 2.33, 2.33]}, "guest_Voronoi_volume_A3": 10.9, "largest_move_of_the_host_A": 0.44, "guest_Bader_charge_e": -0.28}}], "at_the_boundary": [{"form": "in place of Si, on the plane", "such_places_per_nm2": 1.12, "r²SCAN": {"site_without_the_guest": {"neighbours": "3 Co at a mean 2.26 Å and 5 Si at a mean 2.59 Å", "Voronoi_volume_A3": 13.5}, "guest_off_that_site_A": 0.82, "guest_to_neighbours_A": {"Co": [1.96, 1.97, 1.99], "Si": [2.09, 2.1]}, "guest_Voronoi_volume_A3": 13.0, "largest_move_of_the_host_A": 0.34, "guest_Bader_charge_e": -0.75, "segregation_energy_eV": -1.99}}, {"form": "in place of Si, on the plane", "such_places_per_nm2": 1.12, "r²SCAN": {"site_without_the_guest": {"neighbours": "4 Co at a mean 2.29 Å and 3 Si at a mean 2.51 Å", "Voronoi_volume_A3": 13.7}, "guest_off_that_site_A": 0.66, "guest_to_neighbours_A": {"Co": [1.99, 2.0, 2.09], "Si": [2.1, 2.11]}, "guest_Voronoi_volume_A3": 12.9, "largest_move_of_the_host_A": 0.13, "guest_Bader_charge_e": -0.8, "segregation_energy_eV": -1.15}}, {"form": "in place of Si, 1.3 Å from the plane (the tightest site)", "such_places_per_nm2": 1.12, "r²SCAN": {"site_without_the_guest": {"neighbours": "4 Co at a mean 2.26 Å and 5 Si at a mean 2.59 Å", "Voronoi_volume_A3": 12.8}, "guest_to_neighbours_A": {"Co": [2.04, 2.1, 2.13, 2.23], "Si": [2.27, 2.28, 2.37, 2.73]}, "guest_Voronoi_volume_A3": 10.9, "largest_move_of_the_host_A": 0.4, "guest_Bader_charge_e": -0.37, "segregation_energy_eV": -1.03}}, {"form": "in place of Si, 1.0 Å from the plane (the roomiest site)", "such_places_per_nm2": 1.12, "r²SCAN": {"site_without_the_guest": {"neighbours": "1 Co at a mean 2.18 Å and 6 Si at a mean 2.53 Å", "Voronoi_volume_A3": 15.0}, "guest_to_neighbours_A": {"Co": [2.16], "Si": [2.19, 2.2, 2.22, 2.22, 2.42, 2.66]}, "guest_Voronoi_volume_A3": 12.1, "largest_move_of_the_host_A": 0.25, "guest_Bader_charge_e": -1.11, "segregation_energy_eV": -1.0}}, {"form": "in place of Si, 1.3 Å from the plane", "such_places_per_nm2": 1.12, "r²SCAN": {"site_without_the_guest": {"neighbours": "4 Co at a mean 2.28 Å and 5 Si at a mean 2.60 Å", "Voronoi_volume_A3": 13.0}, "guest_to_neighbours_A": {"Co": [2.11, 2.13, 2.14, 2.19], "Si": [2.25, 2.29, 2.33]}, "guest_Voronoi_volume_A3": 11.1, "largest_move_of_the_host_A": 0.38, "guest_Bader_charge_e": -0.42, "segregation_energy_eV": -0.87}}, {"form": "in place of Si, 2.5 Å from the plane", "such_places_per_nm2": 1.12, "r²SCAN": {"site_without_the_guest": {"neighbours": "4 Co at a mean 2.38 Å and 6 Si at a mean 2.62 Å", "Voronoi_volume_A3": 13.5}, "guest_off_that_site_A": 0.6, "guest_to_neighbours_A": {"Co": [1.93, 1.98, 2.04], "Si": [2.2, 2.26, 2.29, 2.67]}, "guest_Voronoi_volume_A3": 10.9, "largest_move_of_the_host_A": 0.77, "guest_Bader_charge_e": -0.39, "segregation_energy_eV": -0.77}}], "lowest_form": {"segregation_energy_eV": {"r²SCAN": -1.99, "PBEsol": -1.69, "RPBE": -1.59}, "agreement": "The methods agree on the sign. In r²SCAN, PBEsol and RPBE the boundary binds the guest. They span 0.40 eV, or 20% of the largest."}, "cohesion": {"method": "The cell is parted at a weak cut, though not the weakest, by 13 Å of vacuum, with a dipole correction, and relaxed. The change in the work of separation is the guest's energy on the faces less that in its lowest form at the boundary (Rice and Wang's measure), so a positive one strengthens it and a negative one embrittles it. This is ideal brittle parting, with no plasticity, and it matters only as far as the guest gathers there. r²SCAN relaxed 4 of the potential's forms on the faces.", "lab_check": "Too few measurements could be compared to pass or fail our changes to cohesion in conducting compounds. r²SCAN had the right sign for 0 of 2 guests that mechanical tests find to strengthen NiAl's boundaries, or for 2 of 2 with the guest left where the cut finds it. No other compound was checked.", "doubts": ["Some of these results are doubtful; see the notes after them."], "with_the_guest_in_its_lowest_form_on_or_just_under_either_face": {"form": "in place of Si, 2.9 Å beneath the outermost plane of a face that ends in Si", "r²SCAN": {"site_without_the_guest": {"neighbours": "4 Co at a mean 2.31 Å and 6 Si at a mean 2.63 Å", "Voronoi_volume_A3": 13.3}, "guest_off_that_site_A": 0.53, "guest_to_neighbours_A": {"Co": [1.97, 2.01, 2.08, 2.18], "Si": [2.11, 2.25, 2.34]}, "guest_Voronoi_volume_A3": 10.0, "largest_move_of_the_host_A": 1.76, "guest_Bader_charge_e": -0.48, "change_in_work_function_eV": -0.01, "segregation_energy_eV": -1.78}, "change_in_work_of_separation_eV_per_guest": {"r²SCAN": 0.21, "PBEsol": -0.37, "RPBE": -0.15}, "at_this_coverage": {"r²SCAN": {"J_m2": 0.04, "percent_of_the_clean_work": 1.1}}, "agreement": "The methods disagree on the sign. In PBEsol and RPBE it lowers the work of this parting, which may not be the easiest. In r²SCAN it raises the work of this parting, which may not be the easiest. They span 0.58 eV, or 157% of the largest."}, "with_the_guest_left_where_that_cut_finds_it": {"form": "in place of Si, 0.7 Å beneath the outermost plane of a face that ends in Si, though open to the vacuum", "r²SCAN": {"site_without_the_guest": {"neighbours": "2 Co at a mean 2.25 Å and 3 Si at a mean 2.55 Å"}, "guest_off_that_site_A": 0.72, "guest_to_neighbours_A": {"Co": [1.84, 1.87], "Si": [2.07]}, "largest_move_of_the_host_A": 0.6, "guest_Bader_charge_e": -0.25, "change_in_work_function_eV": 0.1, "segregation_energy_eV": -0.85}, "change_in_work_of_separation_eV_per_guest": {"r²SCAN": 1.14, "PBEsol": 0.97, "RPBE": 0.9}, "at_this_coverage": {"r²SCAN": {"J_m2": 0.2, "percent_of_the_clean_work": 6.0}}, "agreement": "The methods agree on the sign. In r²SCAN, PBEsol and RPBE it raises the work of this parting, which isn't the easiest. They span 0.24 eV, or 21% of the largest."}, "notes_on_the_results": {"doubts": ["A form that counts on the faces moves three or more of the host's atoms by over 0.6 Å in this narrow cell, so its energy may depend on the coverage. ", "In r²SCAN and RPBE, on the faces, the cell without the guest is magnetic, which may be an artefact.", "So its faces are metastable, and the value of a guest that disturbs them is unsure by up to about 0.6 eV."]}}, "structure": {"about": "The lowest form at the boundary, relaxed in r²SCAN, in Å, from the guest outwards. The boundary is normal to z.", "cell": [[10.631, 0.0, 0.0], [0.0, 8.405, 0.0], [0.0, 0.0, 24.816]], "atoms": "B 0.00 0.00 0.00; Co 1.11 1.11 1.18; Co 1.13 1.06 -1.21; Co -1.25 -1.54 0.05; Si -0.12 -0.65 -1.98; Si -0.04 -0.76 1.96; Si 0.10 2.91 -0.16; Si 2.97 0.62 0.02; Si -2.72 -0.43 -1.82; Si 2.55 -0.64 -2.03; Si 2.56 -0.78 1.99; Si -2.58 -0.95 1.94; Si -0.07 -3.16 -1.22; Si -0.06 1.68 2.98; Si -0.12 1.93 -2.88; Si -0.09 -3.29 1.19; Si -2.45 2.64 0.01; Co 2.55 2.87 -0.15; Co 1.26 -2.35 -2.78; Co -1.38 -0.04 3.66; Co -1.42 0.20 -3.65; Co 1.28 -2.52 2.74; Co -1.27 3.26 1.83; Si -2.52 -2.87 -1.29; Co 3.83 -1.48 0.06; Si -4.02 0.70 0.96; Si -2.66 1.67 2.79; Si 2.61 1.72 2.85; Si 2.62 2.00 -2.73; Co -1.48 3.58 -1.95; Si 2.61 -3.26 -1.21; Co -4.03 1.40 -1.10; Si -2.72 1.93 -2.92; Si 2.66 -3.42 1.17; Si -2.72 -3.42 1.11; Si -0.05 -1.45 -4.52; Si -0.02 -1.71 4.51; Co 3.93 0.24 -3.61; Co -4.03 -2.20 -2.76; Co 3.95 -0.03 3.63; Co 1.30 2.53 4.56; Si 2.59 -1.44 -4.50; Co 1.28 2.77 -4.47; Si -0.03 0.81 5.36; Si -0.06 1.07 -5.33; Si -0.10 -3.99 -3.69; Si 2.61 -1.71 4.50; Si -2.73 -1.44 -4.52; Si 4.84 2.58 -0.05; Co -3.99 -2.56 2.77; Si -2.70 -1.72 4.49; Si -0.03 4.19 3.66; Co 3.99 3.35 1.96; Si 5.26 -0.42 -1.83; Si 5.18 -0.96 1.94; Co -4.07 4.10 -0.63; Co 4.10 3.66 -2.04; Si 5.04 -2.82 -1.29; Si 2.62 0.82 5.34; Si 2.61 1.09 -5.33; Si -2.69 0.80 5.34; Si 2.65 -3.97 -3.70; Si -2.73 -3.94 -3.72; Si -2.64 4.16 3.62; Si -2.70 1.07 -5.38; Si 2.63 4.20 3.67; Si 5.26 1.69 2.81; Si 5.28 1.95 -2.92; Co 1.28 -0.59 -6.20; Co -1.39 -3.12 -5.37; Si 5.30 -3.38 1.12; Co 1.30 -0.87 6.20; Co -1.35 -3.39 5.32; Co -4.00 2.49 4.45; Co -4.02 2.78 -4.60; Si -0.04 3.35 6.22; Si 5.26 -1.41 -4.50; Si 5.30 -1.71 4.48; Si -0.06 3.58 -6.18; Co -1.36 1.64 7.03; Co 3.95 -3.09 -5.37; Si -0.05 -2.28 -7.05; Co -4.02 -0.87 6.17; Co -4.04 -0.61 -6.20; Co -1.36 1.91 -7.05; Co 3.95 -3.37 5.34; Si -2.68 3.32 6.15; Si -0.03 -2.55 7.06; Si 2.63 3.36 6.21; Si 5.28 0.82 5.32; Si 5.25 1.09 -5.37; Si 5.31 -3.92 -3.74; Si 2.61 3.60 -6.17; Si 5.28 4.18 3.65; Si -2.71 3.62 -6.27; Si 2.61 -2.27 -7.03; Si -0.01 -0.02 7.90; Si -0.03 0.24 -7.90; Si -2.71 -2.28 -7.07; Si -2.68 -2.56 7.02; Si 2.64 -2.54 7.06; Co 3.95 1.65 7.03; Si -2.67 -0.06 7.84; Si 2.62 -0.01 7.88; Si 2.60 0.24 -7.89; Co 3.92 1.93 -7.07; Si -2.72 0.24 -7.89; Si 5.28 3.32 6.13; Co 1.28 -4.00 -7.83; Si 5.25 3.62 -6.25; Co -1.37 -1.42 -8.76; Co -1.35 -1.70 8.77; Co 1.29 4.16 7.93; Si -0.10 2.51 8.71; Si 5.28 -2.27 -7.04; Si -0.04 2.73 -8.73; Si 5.29 -2.55 7.02; Si -2.74 2.42 8.67; Si 5.28 -0.03 7.82; Si 2.67 2.51 8.72; Si 5.28 0.26 -7.88; Si 2.59 2.75 -8.74; Si -2.69 2.77 -8.73; Co 3.98 -1.42 -8.72; Co -4.04 4.14 7.82; Co 1.29 0.89 9.64; Co -4.06 -3.95 -7.96; Co 4.01 -1.67 8.76; Co 1.29 1.04 -9.67; Si -0.05 -3.17 -9.52; Si 2.65 -3.14 -9.39; Si -0.06 -3.48 9.66; Co -4.03 0.63 9.56; Si -2.70 -3.39 9.45; Si 0.00 -0.82 10.38; Si -2.67 -3.15 -9.58; Si 0.02 -0.69 -10.43; Si 2.71 -3.43 9.50; Co -4.05 1.11 -9.59; Si 5.31 2.44 8.69; Si 5.21 2.79 -8.78; Si 2.63 -0.82 10.35; Si 2.61 -0.71 -10.42; Si -2.60 -0.48 -10.44; Si -2.67 -1.02 10.58; Co -1.57 3.30 10.38; Co -1.40 3.59 -10.43; Si -0.09 1.80 11.20; Si 5.23 -3.14 -9.62; Si -0.09 1.95 -11.24; Si 5.31 -3.41 9.52; Si -2.62 1.44 11.12; Co 1.42 -2.57 11.15; Co 1.44 -2.63 -11.18; Si 2.71 1.61 11.19; Si 5.21 -0.50 -10.43; Si 2.70 1.77 -11.22; Co 4.05 3.32 10.46; Si -2.73 1.93 -11.25; Co 3.81 3.67 -10.56; Si -5.31 -1.03 10.59; Si -3.96 -2.18 -11.44; Co -3.95 -2.85 11.30; Si 5.23 1.45 11.11; Co -1.30 0.05 -12.37; Si -0.37 -2.07 -12.39; Si 5.27 1.97 -11.25; Co 0.02 4.05 12.25; Co 3.99 0.11 -12.33; Si 3.22 -1.99 12.40; Co -4.05 3.00 11.97; Si 2.35 3.90 12.23; Si -2.23 -3.99 12.40; Si 4.85 -3.84 12.35"}, "run_times": ["relaxations with the learned potential PET-MAD, which propose the guest's sites, 3 runs (96 to 174 atoms): 112 to 2,249 s each on 16 vCPUs (AMD EPYC).", "r²SCAN relaxation, 13 runs (96 to 174 atoms): 70 to 550 s each on 8 vCPUs (AMD EPYC, Intel Xeon).", "r²SCAN single point, with a search for lower electronic states, in the DFT code, 2 runs (96 atoms): 477 to 2,206 s each on 8 vCPUs (AMD EPYC, Intel Xeon).", "PBEsol stresses of the perfect crystal, for its lattice, in the DFT code (3 atoms): 6 s on 16 vCPUs (AMD EPYC).", "PBEsol single point, with a search for lower electronic states, in the DFT code, 2 runs (96 atoms): 151 to 176 s each on 8 vCPUs (AMD EPYC).", "RPBE stresses of the perfect crystal, for its lattice, in the DFT code (3 atoms): 6 s on 16 vCPUs (AMD EPYC).", "RPBE single point, with a search for lower electronic states, in the DFT code, 2 runs (96 atoms): 163 to 259 s each on 8 vCPUs (AMD EPYC, Intel Xeon).", "r²SCAN single point, with a search for lower electronic states, in the DFT code, 3 runs (174 atoms): 43 to 143 s each on one H200.", "r²SCAN single point, with a search for lower electronic states, in the DFT code, 5 runs (174 atoms): 817 to 1,269 s each on 16 vCPUs (AMD EPYC, Intel Xeon).", "r²SCAN single point, with a search for lower electronic states, in the DFT code, in which at least one calculation stopped for want of memory (174 atoms): 1,263 s on 16 vCPUs (AMD EPYC).", "PBEsol single point, with a search for lower electronic states, in the DFT code (174 atoms): 491 s on 16 vCPUs (AMD EPYC).", "PBEsol single point, with a search for lower electronic states, in the DFT code, 2 runs (174 atoms): 22 to 47 s each on one H100.", "RPBE single point, with a search for lower electronic states, in the DFT code (174 atoms): 465 s on 16 vCPUs (AMD EPYC).", "RPBE single point, with a search for lower electronic states, in the DFT code, 2 runs (174 atoms): 25 to 54 s each on one H100.", "r²SCAN relaxation (174 atoms): 28 s on one H200.", "r²SCAN relaxation, 8 runs (174 atoms): 960 to 2,060 s each on 16 vCPUs (AMD EPYC, Intel Xeon).", "r²SCAN single point, with a search for lower electronic states, in the DFT code, 2 runs (174 atoms): 1,683 to 3,122 s each on 32 vCPUs (AMD EPYC 9755, Intel Xeon).", "PBEsol single point, with a search for lower electronic states, in the DFT code, 2 runs (174 atoms): 633 to 1,045 s each on 32 vCPUs (Intel Xeon).", "RPBE single point, with a search for lower electronic states, in the DFT code, 2 runs (174 atoms): 722 to 1,280 s each on 32 vCPUs (Intel Xeon)."]}